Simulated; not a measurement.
{"formula": "BaAg2SnSe4", "space_group": "I222", "property": "point defect", "of": {"defect": "F on Se's site"}, "method": {"name": "r²SCAN+rVV10 supercell at one k-point, searched from several starting structures in PBEsol, corrected for its size, and set against HSE06's band edges", "program": "VASP 6.6.1, with our DFT code for the band edges and the permittivity, and pydefect 0.10.1 for the correction"}, "notes": ["Charges from +1 to −1 were calculated, in a supercell of 48 atoms whose images lie 11.2 Å apart. There, at one mean-value k-point, away from Γ, VASP relaxed eleven defect structures with PBEsol, and then, with r²SCAN+rVV10, the best at each charge that the defect held. A relaxation stops, often at its first step in the second functional, once it is predicted to gain under 4 meV more in the first or 8 meV in the second, and that gain is counted. One that runs out of steps may have up to 50 meV left. The size correction (after Kumagai and Oba) uses a static permittivity of 10.6 to 14.5 by axis.", "F₂ is taken as no richer than at 1000 K and 1 bar, and all else is at 0 K.", "The remaining notes are on the crystal's structure and ground state.", "r²SCAN+rVV10 puts Cu's and Ag's filled d levels too high, so such a compound's gap is typically 0.6 to 1.1 eV too narrow, and can close."], "caution": "Some of these results are doubtful; see the notes after them.", "structure": {"cell": {"a": 7.14, "b": 7.463, "c": 8.339}, "sites": [["Ag", "4i", 0, 0, 0.3208], ["Ba", "2b", 0.5, 0, 0], ["Sn", "2d", 0, 0.5, 0], ["Se", "8k", 0.205, 0.3019, 0.1738]], "relaxed_in": "r²SCAN+rVV10", "starting_structure": "a measured one from the Crystallography Open Database"}, "values": {"host_band_gap_eV": 0.87, "stable_charges": [1, 0, -1], "transition_levels": [{"charges": "+1/0", "above_valence_band_eV": 0.03, "below_conduction_band_eV": 0.84}, {"charges": "0/-1", "above_valence_band_eV": 0.03, "below_conduction_band_eV": 0.83, "kind": "shallow acceptor"}], "formation_energy_with_fermi_level_at_valence_band_top_eV": {"+1": 1.95, "0": 1.98, "-1": 2.01}, "formation_energy_with_fermi_level_in_mid_gap_eV": 1.58, "growth_for_these_energies": {"favours_the_defect": "most", "chemical_potentials_from_elements_at_0_K_eV": {"F": -4.07, "Se": -0.35}, "in_equilibrium_with": ["solid AgSnSe₂ from the Materials Project", "solid BaAgSeF from the Materials Project"]}}, "ground_state": {"method": "r²SCAN+rVV10", "program": "our DFT code", "energy_above_hull_meV_per_atom": 0, "magnetic_order": "none"}, "notes_on_the_results": {"notes": ["Aligned by the mean electrostatic potential, HSE06's valence-band top lies 0.30 eV below r²SCAN+rVV10's, and its conduction-band bottom 0.20 eV above r²SCAN+rVV10's, whose gap is 0.36 eV with the supercell's settings. These values leave out spin–orbit coupling, which hardly changes the ground state's gap. Unless it is said below, a deep level stays put while those edges move, so its depth changes by that edge's shift.", "The level (0/−1) is shallow: no deeper state of its hole was found by a search that began in PBEsol, and a hydrogen-like model with a calculated band mass of 0.36 free-electron masses binds it by roughly 0.032 eV.", "At a charge of +1, it has 1 Sn at 2.03 Å and 1 Ba at 2.83 Å, where Se had 1 Sn at 2.54 Å, 2 Ag at 2.57 to 2.95 Å and 2 Ba at 3.42 Å (of which 2 Ag are now 2.89 to 3.55 Å away and 1 Ba is now 4.34 Å away), and lies 0.9 Å off the site. At a charge of −1, it has 1 Ag at 2.32 Å, 1 Ba at 2.46 Å and 1 Sn at 2.56 Å, where Se had 1 Sn at 2.54 Å, 2 Ag at 2.57 to 2.95 Å and 2 Ba at 3.42 Å (of which 1 Ag is now 3.94 Å away and 1 Ba is now 4.74 Å away), and lies 1.3 Å off the site, and one Sn atom has moved 0.7 Å towards the defect's site.", "The level (+1/0) lies so near the valence-band top that the charge +1 may not be stable. Only the nearest neighbours are listed, so longer bonds may be left out."], "on_the_method": {"known_error": "Twenty donors' levels were 0.15 eV from measured ones on average, but the seven deeper than 0.1 eV were 0.4 off and the worst 1.4; formation energies were 0.5 eV off for Schottky and Frenkel pairs, nearly all in halides, and a like calculation of neutral oxygen vacancies was 0.8 eV off."}}, "run_times": {"this_property": ["Our DFT code, r²SCAN single point, 2 runs (8 atoms): 7 s (45 k-points) and 13 s (192 k-points) on 4 vCPUs (AMD EPYC).", "Our DFT code, r²SCAN single point with band energies, 2 runs (8 atoms, 108 k-points): 13 s (bands at 8 k-points) and 33 s (bands at 95 k-points) on 4 vCPUs (AMD EPYC).", "Our DFT code, HSE06 single point with band energies (8 atoms, 4×4×4 k-mesh, bands at 2 k-points): 62 s on 16 vCPUs (AMD EPYC).", "Our DFT code, HSE06 single point (8 atoms, 4×4×4 k-mesh): 48 s on 16 vCPUs (AMD EPYC).", "Our DFT code, r²SCAN single point with band energies (8 atoms, 96 k-points, bands at 4 k-points): 14 s on 4 vCPUs (AMD EPYC).", "Our DFT code, r²SCAN DFPT Γ-point phonons, permittivity and Born charges with their ground state (8 atoms, 192 k-points, 8×8×8 k-mesh for the density and further k-points of its own for the field's response): 1.9 min on 16 vCPUs (AMD EPYC).", "pydefect, finite-size charge corrections, 10 runs: 2 to 4 s each on 4 vCPUs (AMD EPYC), summing to 30 s.", "Its runs, timed or not, include those on the perfect crystal, and any on an element, but not those behind its hull of competing phases."]}}